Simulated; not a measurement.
{"formula": "SrAg2O2", "space_group": "I4_1/amd", "property": "Seebeck coefficient against doping and temperature", "of": {"carriers": "holes"}, "method": {"name": "Boltzmann equation at a constant relaxation time, on HSE06's bands with spin–orbit coupling, as our own script fitted them to its levels and r²SCAN's", "program": "The DFT code and BoltzTraP2 26.3.1", "known_error": "In our only tests with gaps over 1 eV in r²SCAN, on three oxides and TiCoSb, whose gaps reach 2.2 eV, it fell short of all 14 measured coefficients, typically by a third."}, "notes": ["BoltzTraP2 interpolated the bands from 264 k-points that symmetry leaves distinct, and misses further points near the edges by about 1 meV.", "Each mass is that of one parabolic band with as many holes and the same conductivity or Seebeck coefficient.", "The values without an axis are for grains of all orientations side by side.", "While one sign of carrier conducts, the coefficient depends on how the relaxation time changes with energy, and not on its length. The second set of values has scattering in proportion to the density of states, which in doped crystals missed measurements by more, nearly always falling short, and sometimes had the wrong sign.", "Doping only moves the Fermi level in the static crystal's bands, which is crude at 10²¹ per cm³. Phonon drag and polarons are left out, and whether the crystal can be so doped or so heated isn't calculated.", "The remaining notes are on the crystal's structure and ground state.", "r²SCAN puts Cu's and Ag's filled d levels too high, so such a compound's gap is typically 0.8 to 1.5 eV too narrow, and can close."], "caution": "Some of these results are doubtful; see the notes after them.", "structure": {"origin_choice": 2, "cell": {"a": 5.613, "c": 10.589}, "sites": [["Ag", "8c", 0, 0, 0], ["Sr", "4b", 0, 0.25, 0.375], ["O", "8e", 0, 0.25, 0.1464]], "relaxed_in": "r²SCAN", "starting_structure": "a calculated one, made by putting other elements into a structure from the Materials Project or the Crystallography Open Database and relaxing it with the learned potential PET-OMat"}, "values": {"net_doping_per_cm3": [1e+18, 1e+19, 1e+20, 1e+21], "seebeck_coefficient_microvolt_per_K": {"300 K": [600, 402, 215, 75], "600 K": [712, 514, 319, 145], "900 K": [777, 578, 381, 194]}, "seebeck_coefficient_with_scattering_by_density_of_states_microvolt_per_K": {"300 K": [510, 315, 141, 8], "600 K": [630, 432, 238, 66], "900 K": [703, 505, 308, 124]}, "seebeck_coefficient_by_axis_microvolt_per_K": {"a": {"300 K": [600, 402, 215, 75], "600 K": [713, 515, 320, 146], "900 K": [779, 581, 384, 196]}, "c": {"300 K": [600, 403, 215, 75], "600 K": [709, 511, 315, 139], "900 K": [769, 571, 373, 184]}}, "conductivity_over_relaxation_time_1e18_per_ohm_m_s": {"300 K": [0.018, 0.18, 1.7, 12], "600 K": [0.011, 0.11, 1.1, 8.2], "900 K": [0.0069, 0.069, 0.68, 5.7]}, "conductivity_over_relaxation_time_by_axis_1e18_per_ohm_m_s": {"a": {"300 K": [0.021, 0.21, 2.1, 15], "600 K": [0.013, 0.13, 1.3, 9.7], "900 K": [0.0082, 0.082, 0.81, 6.9]}, "c": {"300 K": [0.012, 0.11, 1.1, 7.9], "600 K": [0.007, 0.07, 0.68, 5.1], "900 K": [0.0043, 0.042, 0.42, 3.5]}}, "fermi_level_below_the_valence_band_top_eV": {"300 K": [-0.11, -0.05, 0.02, 0.13], "600 K": [-0.3, -0.18, -0.06, 0.08], "900 K": [-0.53, -0.35, -0.17, 0.02]}, "conductivity_mass_in_electron_masses": {"300 K": [1.6, 1.6, 1.6, 2.3], "600 K": [2.5, 2.5, 2.6, 3.5], "900 K": [4.1, 4.1, 4.2, 4.9]}, "seebeck_mass_in_electron_masses": {"300 K": [2.3, 2.3, 2.4, 2.6], "600 K": [2.7, 2.7, 2.7, 2.9], "900 K": [3.0, 3.0, 3.0, 3.0]}, "highest_power_factor_over_relaxation_time_1e10_W_per_m_K2_s": {"300 K": 9.3, "600 K": 18, "900 K": 21}, "doping_at_that_power_factor_per_cm3": {"300 K": 3e+20, "600 K": 7e+20, "900 K": 1e+21}, "seebeck_coefficient_at_that_power_factor_microvolt_per_K": {"300 K": 145, "600 K": 173, "900 K": 194}, "gap_of_these_bands_eV": 2.64}, "ground_state": {"method": "r²SCAN", "program": "dft", "energy_above_hull_meV_per_atom": 49, "magnetic_order": "none"}, "notes_on_the_results": {"notes": ["The bands are r²SCAN's, corrected by a fit to HSE06's own levels at 40 k-points. Near the edges the fit misses a point that is left out of it by about 2 meV, on average.", "The bands have a gap of 2.64 eV, against a gap of 1.77 eV in r²SCAN with spin–orbit coupling.", "Within 0.3 eV of their top, the valence bands have maxima at Γ (one valley), at Γ (one valley, 0.02 eV lower), at the zone-boundary point k = (0.5, 0.5, 0) (one valley, 0.26 eV lower) and at the zone-boundary point k = (0.5, 0.5, 0) (one valley, 0.26 eV lower). Here k is in the reciprocal axes of the conventional cell. Valleys with a barrier of under 15 meV between them count as one.", "The highest power factor is sought among the dopings of 10¹⁷ to 10²¹ per cm³ that give the coefficient the carriers' own sign, and leave the Fermi level within 0.5 eV of the gap. At 900 K it is still rising at one of those limits.", "The remaining notes are on the crystal's structure and ground state.", "The crystal's relaxation began in space group C2/c with 10 atoms in the primitive cell, and ended within 0.03 Å of the higher symmetry of space group I4_1/amd."]}, "run_times": {"this_property": ["r²SCAN+SOC single point with band energies, 5 runs (10 atoms, 60 k-points): from 16 s (bands at 10 k-points) to 33 s (bands at 72 k-points) on 16 vCPUs (Intel Xeon), summing to 2.1 min.", "Gaussian-process model of a hybrid's correction to the bands, 3 runs: 1 s each on 4 vCPUs (Intel Xeon), summing to 3 s.", "HSE06+SOC single point with band energies, 2 runs (10 atoms, 3×3×3 k-mesh, light settings): 97 s (bands at 18 k-points) and 2.4 min (bands at 12 k-points) on 16 vCPUs (Intel Xeon).", "BoltzTraP2, band interpolation and Boltzmann transport (10 atoms, 7 bands, 264 irreducible k-points): 5 s on 4 vCPUs (Intel Xeon).", "BoltzTraP2, band interpolation and search for valleys (10 atoms, 7 bands, 264 irreducible k-points): 3 s on 4 vCPUs (Intel Xeon).", "Together these used 1.7 vCPU-hours."]}}